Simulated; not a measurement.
{"subject": "Segregation of Cl in place of Al to the Σ7 (321)[-111] symmetric tilt boundary of RuAl (CsCl type)", "series": ["Guests in place of Al at the Σ7 (321)[-111] symmetric tilt boundary of RuAl (CsCl type), in which the guest changes", "Cl in place of Al at the grain boundaries of RuAl (CsCl type), in which the boundary changes"], "method": "Plane-wave PAW r²SCAN, at a cutoff of 450 eV, with no spin–orbit coupling, zero-point energy or entropy. The periodic cell has 180 sites and one guest for every 1.00 nm² of the boundary, 9.4 Å from its images. Its size is fixed, and its second boundary, whose atoms are held, is 12.2 Å away. The learned potential PET-MAD proposed forms at the boundary from 52 starts. r²SCAN relaxed 12 of those forms, mostly the likeliest to be lowest. The perfect crystal, in a cell of 128 sites, was searched likewise. Throughout, the perfect crystal included, the guest replaces one Al atom. It may prefer another sort of site, which isn't compared here. A guest beside a vacancy wasn't tried, and a large one may lie lower there. Relaxations ran to 0.015 eV/Å, looser than the program's default, on 4 k-points with a Gaussian smearing of 0.25 eV. Each energy is a single point on 23 k-points, at a smearing of 0.15 eV, with a search for lower electronic states, extrapolated to no smearing. In those the program solves a few k-points and interpolates to the rest, which isn't its default, and the search's trials take a coarser mesh. The other cells' meshes are about as dense. The other methods are such single points on r²SCAN's lowest structures, scaled to their own volume of RuAl: PBEsol (390 eV, lengths × 0.9975) and RPBE (390 eV, lengths × 1.0131). Neighbours are an element's atoms up to 1.25 times as far as its nearest. A segregation energy is a form's energy less that of the guest's lowest form in the perfect crystal, so a negative one means that the boundary binds it. Whether the guest would dissolve or precipitate isn't tested.", "known_errors": "In our tests on 6 cases in conducting compounds, twice the area moved the lowest segregation energy by 0.03 eV on average (3% of the mean size, and at most 0.05 eV), and the change in the work of separation by 0.02 eV on average (2% of the mean size, and at most 0.03 eV). Harder searches on other potentials found a form over 0.05 eV lower, in the bulk or at the boundary, in 1 of 20 random cases, and on the faces in 1 of 20. The wider cells were of NiAl, RuAl and TiN, the searches were in those, ZrN and TaN, and neither had a silicide or an antisite.", "lab_check": "Too few measurements could be compared to pass or fail our segregation energies in conducting compounds. Against the only one, a loosely measured free energy in NiAl, r²SCAN bound the guest too strongly, by 438% of the measured size.", "clean_boundary": {"method": "r²SCAN", "crystal": "CsCl type", "sigma": 7, "disorientation_deg": 38.21, "energy_J_m2": 1.542, "excess_volume_A": 0.24, "work_of_separation_J_m2": 3.82, "roomiest_hole_radius_A": 1.94, "roomiest_hole_radius_in_the_bulk_A": 1.67, "repeat_in_coincidence_cells": 1, "found_by": "A search of 764 trials on interatomic potentials, ranked by the learned PET-MAD, varied the grains' slide, the boundary's number of atoms and its repeat, at the crystal's composition. r²SCAN relaxed the lowest candidates, and this is the lowest of those that ended soundly, or the simplest that ties with it."}, "in_the_perfect_crystal": [{"form": "in place of Al", "r²SCAN": {"site_without_the_guest": {"neighbours": "8 Ru at a mean 2.58 Å and 6 Al at a mean 2.98 Å", "Voronoi_volume_A3": 13.3}, "guest_to_neighbours_A": {"Ru": [2.41, 2.42, 2.42, 2.42, 2.57, 2.59, 2.59, 2.61], "Al": [3.09, 3.1, 3.1, 3.11, 3.11, 3.11]}, "guest_Voronoi_volume_A3": 12.6, "largest_move_of_the_host_A": 0.17, "guest_Bader_charge_e": -0.54}}], "at_the_boundary": [{"form": "in place of Al, 1.3 Å from the plane", "such_places_per_nm2": 3.0, "r²SCAN": {"site_without_the_guest": {"neighbours": "7 Ru at a mean 2.57 Å and 6 Al at a mean 2.98 Å", "Voronoi_volume_A3": 13.7}, "guest_off_that_site_A": 0.45, "guest_to_neighbours_A": {"Ru": [2.31, 2.33, 2.36, 2.58, 2.61], "Al": [2.75, 2.83, 3.17, 3.31, 3.41, 3.43]}, "guest_Voronoi_volume_A3": 14.1, "largest_move_of_the_host_A": 0.23, "guest_Bader_charge_e": -0.61, "segregation_energy_eV": -1.09}}, {"form": "in place of Al, 0.3 Å from the plane (the roomiest site)", "such_places_per_nm2": 3.0, "r²SCAN": {"site_without_the_guest": {"neighbours": "8 Ru at a mean 2.71 Å and 6 Al at a mean 3.19 Å", "Voronoi_volume_A3": 15.3}, "guest_off_that_site_A": 0.44, "guest_to_neighbours_A": {"Ru": [2.28, 2.29, 2.35, 2.72], "Al": [3.02, 3.04, 3.19, 3.31, 3.36, 3.66]}, "guest_Voronoi_volume_A3": 15.4, "largest_move_of_the_host_A": 0.2, "guest_Bader_charge_e": -0.5, "segregation_energy_eV": -1.04}}, {"form": "in place of Al, 1.3 Å from the plane", "such_places_per_nm2": 3.0, "r²SCAN": {"site_without_the_guest": {"neighbours": "7 Ru at a mean 2.58 Å and 6 Al at a mean 2.93 Å", "Voronoi_volume_A3": 13.6}, "guest_off_that_site_A": 0.63, "guest_to_neighbours_A": {"Ru": [2.3, 2.33, 2.39, 2.5, 2.59], "Al": [2.72, 2.79, 3.18, 3.34, 3.36]}, "guest_Voronoi_volume_A3": 14.0, "largest_move_of_the_host_A": 0.58, "guest_Bader_charge_e": -0.62, "segregation_energy_eV": -1.03}}, {"form": "in place of Al, on the plane (the tightest site)", "such_places_per_nm2": 3.0, "r²SCAN": {"site_without_the_guest": {"neighbours": "7 Ru at a mean 2.50 Å and 5 Al at a mean 2.90 Å", "Voronoi_volume_A3": 12.8}, "guest_to_neighbours_A": {"Ru": [2.23, 2.28, 2.28, 2.41, 2.41, 2.49], "Al": [2.77, 2.8, 3.15, 3.2, 3.21]}, "guest_Voronoi_volume_A3": 12.1, "largest_move_of_the_host_A": 0.26, "guest_Bader_charge_e": -0.62, "segregation_energy_eV": -0.99}}, {"form": "in place of Al, 2.2 Å from the plane", "such_places_per_nm2": 3.0, "r²SCAN": {"site_without_the_guest": {"neighbours": "7 Ru at a mean 2.55 Å and 5 Al at a mean 2.89 Å", "Voronoi_volume_A3": 13.4}, "guest_off_that_site_A": 0.51, "guest_to_neighbours_A": {"Ru": [2.27, 2.28, 2.32, 2.32, 2.35], "Al": [2.74, 3.04, 3.12, 3.13, 3.15]}, "guest_Voronoi_volume_A3": 13.1, "largest_move_of_the_host_A": 0.18, "guest_Bader_charge_e": -0.57, "segregation_energy_eV": -0.83}}, {"form": "in place of Al, 2.3 Å from the plane", "such_places_per_nm2": 3.0, "r²SCAN": {"site_without_the_guest": {"neighbours": "8 Ru at a mean 2.61 Å and 6 Al at a mean 2.98 Å", "Voronoi_volume_A3": 13.4}, "guest_off_that_site_A": 0.44, "guest_to_neighbours_A": {"Ru": [2.27, 2.28, 2.32, 2.32, 2.37], "Al": [2.74, 3.03, 3.14, 3.16, 3.19]}, "guest_Voronoi_volume_A3": 13.2, "largest_move_of_the_host_A": 0.49, "guest_Bader_charge_e": -0.56, "segregation_energy_eV": -0.75}}], "lowest_form": {"segregation_energy_eV": {"r²SCAN": -1.09, "PBEsol": -0.91, "RPBE": -1.06}, "agreement": "The methods agree on the sign. In r²SCAN, PBEsol and RPBE the boundary binds the guest. They span 0.18 eV, or 17% of the largest."}, "cohesion": {"method": "The cell is parted at the weakest cut that was found for the clean boundary (others may be as weak) by 13 Å of vacuum, with a dipole correction, and relaxed. The change in the work of separation is the guest's energy on the faces less that in its lowest form at the boundary (Rice and Wang's measure), so a positive one strengthens it and a negative one embrittles it. This is ideal brittle parting, with no plasticity, and it matters only as far as the guest gathers there. r²SCAN relaxed 3 of the potential's forms on the faces.", "lab_check": "Too few measurements could be compared to pass or fail our changes to cohesion in conducting compounds. r²SCAN had the right sign for 0 of 2 guests that mechanical tests find to strengthen NiAl's boundaries, or for 2 of 2 with the guest left where the cut finds it. No other compound was checked.", "doubts": ["Some of these results are doubtful; see the notes after them."], "with_the_guest_in_its_lowest_form_on_or_just_under_either_face": {"form": "1.4 Å beyond the outermost plane of a face that ends in Al and Ru, with one Al site left empty 2.1 Å away", "r²SCAN": {"site_without_the_guest": {"neighbours": "5 Ru at a mean 2.56 Å and 3 Al at a mean 2.92 Å"}, "guest_off_that_site_A": 2.11, "guest_to_neighbours_A": {"Ru": [2.35, 2.4]}, "largest_move_of_the_host_A": 0.21, "guest_Bader_charge_e": -0.51, "change_in_work_function_eV": 0.18, "segregation_energy_eV": -4.83}, "change_in_work_of_separation_eV_per_guest": {"r²SCAN": -3.74, "PBEsol": -3.11, "RPBE": -3.59}, "at_this_coverage": {"r²SCAN": {"J_m2": -0.6, "percent_of_the_clean_work": -15.7}}, "agreement": "The methods agree on the sign. In r²SCAN, PBEsol and RPBE it lowers the work of separation of the boundary. They span 0.63 eV, or 17% of the largest."}, "with_the_guest_left_where_that_cut_finds_it": {"form": "1.1 Å beyond the outermost plane of a face that ends in Al and Ru, with one Al site left empty 2.1 Å away", "r²SCAN": {"site_without_the_guest": {"neighbours": "5 Ru at a mean 2.56 Å and 3 Al at a mean 2.93 Å"}, "guest_off_that_site_A": 2.1, "guest_to_neighbours_A": {"Ru": [2.34, 2.47]}, "largest_move_of_the_host_A": 0.21, "guest_Bader_charge_e": -0.52, "change_in_work_function_eV": 0.13, "segregation_energy_eV": -4.62}, "change_in_work_of_separation_eV_per_guest": {"r²SCAN": -3.53, "PBEsol": -2.87, "RPBE": -3.36}, "at_this_coverage": {"r²SCAN": {"J_m2": -0.57, "percent_of_the_clean_work": -14.8}}, "agreement": "The methods agree on the sign. In r²SCAN, PBEsol and RPBE it lowers the work of this parting, which isn't the easiest. They span 0.66 eV, or 19% of the largest."}, "notes_on_the_results": {"doubts": ["In r²SCAN, on the faces, the cell without the guest is magnetic, which may be an artefact."]}}, "structure": {"about": "The lowest form at the boundary, relaxed in r²SCAN, in Å, from the guest outwards. The boundary is normal to z.", "cell": [[8.611, -6.444, 0.0], [6.889, 6.444, 0.0], [0.0, 0.0, 24.395]], "atoms": "Cl 0.00 0.00 0.00; Ru -2.28 -0.37 0.08; Ru 1.18 1.38 1.45; Ru -0.60 1.70 -1.53; Ru -0.57 -0.92 2.35; Ru -0.53 -2.29 -1.15; Al -1.51 1.48 1.76; Al 0.39 -0.54 -2.75; Ru 2.90 -0.38 0.04; Ru 0.99 -2.84 0.92; Al 2.09 1.71 -1.66; Al 2.00 -0.94 2.47; Al 2.09 -2.40 -1.23; Al -1.66 -2.85 0.97; Ru -2.19 -0.51 -2.63; Al 0.09 3.71 1.00; Al -3.18 1.61 -1.51; Ru 2.97 -0.51 -2.56; Al -3.11 -2.33 -1.25; Al 0.26 0.93 3.97; Al -3.20 -0.90 2.46; Al 3.78 1.39 1.62; Ru 1.16 4.04 -1.22; Al -1.38 4.09 -1.26; Ru 1.24 1.28 -4.15; Ru -4.01 1.44 1.54; Ru -2.46 3.70 0.90; Al -1.33 1.29 -4.16; Al 3.53 -2.75 1.00; Ru 1.12 -2.93 -3.39; Al 0.19 -3.21 3.32; Ru 2.69 3.65 0.90; Ru -0.64 3.24 3.30; Al -1.46 -2.92 -3.43; Ru -2.34 0.92 4.05; Al -4.91 -0.37 0.11; Al 0.29 -4.72 -1.45; Ru 2.83 0.94 3.99; Al 0.23 3.54 -3.50; Al 1.93 3.23 3.31; Ru 4.63 1.74 -1.34; Ru 1.09 -1.36 4.83; Ru -0.55 -1.06 -5.01; Ru -2.37 -3.22 3.28; Al -1.47 -1.36 4.80; Ru 4.57 -0.91 2.45; Ru -0.52 -5.03 1.56; Ru 4.64 -2.42 -1.20; Ru 2.79 -3.24 3.29; Ru -2.34 3.51 -3.40; Al 5.41 -0.34 0.11; Al 2.04 -1.06 -4.99; Al -4.81 -0.52 -2.67; Al -3.24 3.22 3.32; Al 2.05 -5.05 1.60; Ru 2.86 3.54 -3.42; Al 3.84 1.28 -4.12; Ru -3.93 1.27 -4.12; Al 3.67 -2.92 -3.49; Al -3.13 -1.05 -5.00; Ru -0.58 6.07 0.02; Ru -5.75 1.65 -1.36; Al 5.52 -0.52 -2.66; Al 3.68 -1.36 4.83; Al -1.47 5.54 2.46; Ru -5.78 -0.90 2.45; Al -4.90 0.94 3.99; Ru 1.06 2.77 5.67; Ru -0.61 0.49 6.39; Ru -4.07 -1.36 4.84; Al -1.53 2.78 5.68; Ru -0.49 5.97 -2.59; Al 0.34 0.80 -6.54; Ru -0.57 3.08 -5.82; Ru -0.48 -5.18 -4.10; Al 1.98 0.48 6.39; Al 0.29 -3.36 -5.81; Ru -0.66 -3.67 5.68; Al 5.43 0.95 4.00; Ru 4.62 -1.04 -4.98; Al 2.01 3.10 -5.82; Ru 1.11 -5.50 4.01; Al 2.12 -5.16 -4.14; Ru -2.25 0.80 -6.55; Al 1.91 -3.67 5.68; Al 0.24 5.09 4.85; Ru -2.28 -3.36 -5.79; Al -3.20 0.48 6.41; Ru 2.92 0.80 -6.53; Al 3.63 2.77 5.67; Ru 2.87 -3.36 -5.81; Al -3.16 3.09 -5.82; Al 0.23 -1.80 7.22; Al -1.42 5.37 -4.98; Ru -4.10 2.78 5.68; Ru 1.17 -1.52 -7.37; Ru -5.72 -1.04 -4.99; Al -1.42 -1.52 -7.38; Ru -2.36 -1.82 7.21; Ru 4.55 0.50 6.39; Ru 2.80 -1.82 7.22; Ru 6.26 -1.36 4.84; Al -4.83 0.80 -6.53; Al 0.14 2.30 8.07; Al 3.75 -1.51 -7.37; Ru -4.00 -1.51 -7.37; Al 5.51 0.80 -6.52; Ru -0.64 4.63 7.22; Ru -5.78 0.50 6.40; Ru 1.14 2.63 -8.21; Ru 1.19 -5.65 -6.53; Al 0.25 -5.96 6.39; Al -1.46 2.62 -8.23; Ru -2.43 2.31 8.10; Al -1.41 0.05 8.72; Ru 2.74 2.31 8.09; Ru 1.15 0.06 8.80; Al 0.31 4.93 -7.37; Al -4.94 -1.80 7.22; Ru -0.52 0.34 -8.93; Ru -0.58 -3.82 -8.20; Al 2.07 0.33 -8.90; Ru 1.01 -4.13 8.10; Ru -2.28 4.93 -7.37; Al 5.39 -1.80 7.22; Al -1.58 -4.15 8.08; Al 1.98 -3.83 -8.22; Al 3.71 2.62 -8.21; Al -3.10 0.33 -8.90; Al 3.75 0.05 8.72; Ru -4.03 2.63 -8.20; Ru -4.02 0.06 8.80; Al -5.03 2.30 8.08; Ru -0.71 -2.35 9.61; Al 0.30 -1.98 -9.75; Al 1.90 -2.33 9.54; Ru 4.65 0.35 -8.92; Ru -2.30 -1.98 -9.76; Al -3.27 -2.33 9.54; Ru 2.87 -1.98 -9.76; Ru 1.01 4.10 9.61; Al -1.54 4.11 9.54; Ru -5.69 0.35 -8.92; Ru -0.57 4.46 -9.76; Ru 6.32 0.06 8.80; Al 0.21 2.16 -10.62; Ru 4.45 -2.35 9.61; Al -6.58 0.05 8.72; Al 0.16 -0.48 10.95; Ru -0.62 1.92 10.83; Al 1.96 1.95 10.70; Al -4.87 -1.98 -9.75; Ru -2.38 2.12 -10.68; Ru 2.78 2.13 -10.67; Ru -2.38 -0.44 11.00; Al -1.27 -0.13 -11.20; Al -3.20 1.95 10.70; Al 5.47 -1.98 -9.75; Ru 2.78 -0.44 11.00; Ru 1.28 -0.13 -11.31; Al 7.24 0.33 -8.90; Al -1.52 -4.29 -10.62; Ru 1.06 -4.32 -10.67; Al 0.24 -4.49 10.70; Al 3.89 -0.13 -11.20; Ru 4.55 1.92 10.83; Al -4.96 2.16 -10.62; Ru -3.89 -0.13 -11.31; Al -5.00 -0.48 10.95; Ru 2.83 -4.53 10.83; Al 5.33 -0.48 10.95; Ru -0.61 -2.49 -12.18; Al 2.00 -2.53 -12.09; Ru -0.66 6.01 11.00; Al -3.17 -2.53 -12.09; Al -1.44 3.92 -12.09; Ru 1.11 3.96 -12.18; Al -6.44 -0.13 -11.20; Ru 6.44 -0.12 -11.31; Ru 4.55 -2.49 -12.18"}, "run_times": ["relaxations with the learned potential PET-MAD, which propose the guest's sites, 3 runs (128 to 180 atoms): 68 to 315 s each on 16 vCPUs (AMD EPYC, Intel Xeon).", "r²SCAN relaxation, 20 runs (128 to 180 atoms): 93 to 2,597 s each on 8 vCPUs (AMD EPYC, AMD EPYC 9755, Intel Xeon).", "r²SCAN single point, with a search for lower electronic states, in the DFT code, 8 runs (128 to 180 atoms): 162 to 2,516 s each on 16 vCPUs (AMD EPYC, AMD EPYC 9R45, Intel Xeon).", "r²SCAN single point, with a search for lower electronic states, in the DFT code, 2 runs (128 to 180 atoms): 29 to 51 s each on one H200.", "PBEsol stresses of the perfect crystal, for its lattice, in the DFT code (2 atoms): 5 s on 16 vCPUs (AMD EPYC).", "PBEsol single point, with a search for lower electronic states, in the DFT code, 4 runs (128 to 180 atoms): 21 to 33 s each on one H100.", "RPBE stresses of the perfect crystal, for its lattice, in the DFT code (2 atoms): 5 s on 16 vCPUs (AMD EPYC).", "RPBE single point, with a search for lower electronic states, in the DFT code, 3 runs (128 to 180 atoms): 20 to 34 s each on one H200.", "RPBE single point, with a search for lower electronic states, in the DFT code, 4 runs (128 to 180 atoms): 21 to 41 s each on one H100.", "PBEsol single point, with a search for lower electronic states, in the DFT code (180 atoms): 417 s on 16 vCPUs (AMD EPYC).", "PBEsol single point, with a search for lower electronic states, in the DFT code, 2 runs (180 atoms): 28 to 29 s each on one H200.", "r²SCAN relaxation, 3 runs (180 atoms): 804 to 1,700 s each on 16 vCPUs (AMD EPYC, Intel Xeon).", "r²SCAN relaxation, 2 runs (180 atoms): 32 to 51 s each on one H100.", "r²SCAN single point, with a search for lower electronic states, in the DFT code, 2 runs (180 atoms): 47 to 62 s each on one H100."]}